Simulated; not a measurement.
{"title": "Cl₂ breaking the Si–Si back bond of (*Si)₃SiCl, on Si(111), with one Cl on each top Si atom", "sort": "cleavage of a back bond", "process": "chemical etching, by neutral molecules or atoms in a vacuum, with no ions, light or solvent", "equation": "(*Si)₃SiCl + Cl₂(g) → (*Si)₂SiCl₂ + *SiCl", "notation": "A star marks an atom that is bound to the rest of the solid, a dot a dangling bond, and (g) one molecule or atom in the gas.", "surface": "Si(111), with one Cl on each top Si atom.", "molecules": ["Cl₂, chlorine"], "series": [{"series": "A molecule breaks one of a surface atom's bonds (the proton's relay: none; the surface: Si(111), with one Cl on each top Si atom; the site: 1; the bond: to *Si (a back bond); the atom's end groups: Cl; the atom's bonds to the solid: 3)", "what_changes": "the etchant", "here": "Cl₂"}, {"series": "A molecule breaks one of a surface atom's bonds (the etchant: Cl₂; the proton's relay: none; the atom's end groups: Cl; the atom's bonds to the solid: 3; the kind of bond: one to the solid)", "what_changes": "the surface and its site, and where an atom has unlike bonds the one that breaks", "here": "Si(111), with one Cl on each top Si atom; site 1; (*Si)₃SiCl; bond to *Si (a back bond)"}, {"series": "A molecule breaks one of a surface atom's bonds (the etchant: Cl₂; the proton's relay: none; the surface: Si(111), with one Cl on each top Si atom; the site: 1; the atom's end groups at first: Cl; the kind of bond: one to the solid; the earlier steps' gas: Cl₂)", "what_changes": "the number of earlier steps on that atom", "here": "0, (*Si)₃SiCl, bond to *Si (a back bond)"}, {"series": "A molecule breaks one of a surface atom's bonds (the etchant: X₂; the proton's relay: none; the surface: Si(111), with one X on each top Si atom; the site: 1; the bond: to *Si (a back bond); the atom's end groups: X; the atom's bonds to the solid: 3)", "what_changes": "the halogen X", "here": "Cl"}], "method": {"slab": "The slab was cut from the bulk crystal, with 3 bilayers and an H-capped back. The lowest bilayer and its H are held. For this record DFT relaxed all but the 27 held atoms of the slab's 72 (Si₅₄H₉Cl₉), in a periodic cell of 11.53 by 11.53 Å at 120° (1.15 nm²) that is 27.5 Å high.", "dft": "Plane-wave PAW DFT, with a cutoff of 510 eV (around which the plane waves fade out), a 2×2 mesh of k-points shifted from Γ by 0.5 and 0.5 of a step, Gaussian smearing of 0.01 eV and a dipole correction. Each gas is one molecule in a box, at the same cutoff. Structures were converged on r²SCAN+rVV10's own forces, to 0.03 eV/Å unless a doubt says otherwise, by our optimiser, in which a learned potential only chooses the next point. Each energy is then a single point with a search for lower electronic states, magnetic ones included. The values in HSE06-D3(BJ), rev-vdW-DF2, RPBE and ωB97M-V are such single points on r²SCAN+rVV10's structures, and not those methods' own minima or saddles. RPBE has no dispersion term, so can put a state that dispersion binds, as it does a large adsorbed molecule, far too high.", "search": "Paths were searched with the potential PET-MAD (PET-MAD-S 1.6, learned from r²SCAN without spin), with D3(BJ) added. From 3 choices of reacting atoms it relaxed 80 poses with the bonds half made, tried to climb from 6 of them to saddles, and drove the bonds from 26 other starts, and found 0 paths. 2 of the lowest paths were then tried in DFT. A path, or another reaction altogether, may exist. Beside those counts, a second search from 26 new starts, with another learned potential, offered DFT two further paths. Paths that begin after some other reaction were refused. That was so for 17 of the first search's tries, so another reaction may come first. Products with no other broken bond were also sought from every side of the bond. In a further try DFT started again from 1 saddle of earlier searches, with the product at any like bond now counting. Of 1 start, none gave the step's new bonds with no other change, and 1 took the etchant to another atom or bond.", "zero_point_terms": "They are harmonic, from the vibrations of 10 atoms at and around the reacting bonds, with all the others held.", "warnings": "The optimiser's points go through the program's interface for dynamics, which can warn of a trajectory's energy whenever the search jumps to an unrelated structure. A real change of electronic state at a given structure shows against its single point, and is then listed as a doubt."}, "known_errors": ["Where 17 saddles from the same search were set against experiments, mostly for small molecules on silicon and metals, r²SCAN+rVV10's energy from the gas was off by 0.38 eV on average (70% of their mean size), and too low in 16. Against seven measured activation energies of eliminations from silanes, halodisilanes and germanes in the gas, r²SCAN+rVV10 with zero-point terms was off by 0.18 eV on average (8%), and missed our mark on the changes between like reactions (0.28 eV off, or about 100% of their mean size). On those molecules ωB97M-V (7%) and CCSD(T) (5%) met our marks. The highest step of one atom's removal didn't predict the measured activation energies of eight whole etches of Si and SiO₂, and missed our mark. Three of those, all by halogens or their atoms, had a stage for which no path to a stable product was found, and the other five were off by 0.8 eV on average (about 80%).", "In a random 44 steps with a whole barrier, a harder search from another seed moved that by a mean 0.04 eV (3%), and lowered no highest saddle by over 0.05 eV, but in two it found only a barrier 0.3 or 0.5 eV (5 or 48%) higher. Of eight with a partial or stray path, it lowered one by 1.05 eV (75% of those barriers' mean). Of 11 with no barrier, it gave a saddle in one. ", "Energies are electronic ones, extrapolated to no smearing, with no zero-point, thermal or entropy terms and no spin–orbit coupling. They hold for this slab and coverage, and the slab's size wasn't varied for this case."], "doubts": ["In this step both of the molecule's halves form new bonds. A step in which one atom is taken and the rest escapes as a radical wasn't searched, and may be easier.", "Some of these results are doubtful; see the notes after them."], "reacting_bonds": {"mechanism_searched": "The reacting Si atom gains Cl, and the Si atom from which it parts gains Cl.", "where_the_product's_search_began": "directly", "bonds_to_form": ["Si46–Cl73", "Si45–Cl74"], "bonds_to_break": ["Cl73–Cl74", "Si46–Si45"]}, "outcome": "No path for this step was found, so the barrier is unknown. The search ended thus: “A fragment took another site first.” The product is the lowest that a separate search with the potential found, relaxed by DFT. That was the first search's, and a lower one was then found.", "values": [{"quantity": "barrier", "definition": "No path was found.", "eV": null}, {"quantity": "adsorption energy", "definition": "The energy of the adsorbed complex less that of the reactants apart. It's negative where the gas binds, before it reacts. Only places near the reacting sites were searched.", "eV": {"r²SCAN+rVV10": -0.17, "HSE06-D3(BJ)": -0.18, "rev-vdW-DF2": -0.15, "RPBE": 0.11, "ωB97M-V": -0.18}, "agreement": "The slab's 4 methods with dispersion agree on the sign, and span 0.03 eV, or 18% of r²SCAN+rVV10's value. RPBE, without dispersion, has the opposite sign to r²SCAN+rVV10.", "zero_point_term_to_add_eV": {"r²SCAN+rVV10": 0.01}}, {"quantity": "reaction energy", "definition": "The energy of the surface after the step less that of the reactants apart. It's negative where the step releases energy.", "eV": {"r²SCAN+rVV10": 0.97, "HSE06-D3(BJ)": 1.02, "rev-vdW-DF2": 1.03, "RPBE": 2.48, "ωB97M-V": 0.91}, "agreement": "The slab's 4 methods with dispersion agree on the sign, and span 0.12 eV, or 12% of r²SCAN+rVV10's value. RPBE, without dispersion, has the same sign as r²SCAN+rVV10.", "zero_point_term_to_add_eV": {"r²SCAN+rVV10": 0.04}}, {"quantity": "reaction energy to the lowest product found", "definition": "The same equation's energy, to the lowest product of a separate search over sites and conformers, which a learned potential proposed and DFT relaxed. No path to that product was calculated. This case's series take this value. Its route or site: directly. In it Si37 is bonded to Cl74, Si50, Si49 and Si31; Si46 is bonded to Cl64, Cl73, Si45, Si43 and Cl74; Cl73 is bonded to Si46; Cl74 is bonded to Si37 and Si46. In the lowest product Cl74 lies 2.2 Å under Si46, where it may not get directly from the gas.", "eV": {"r²SCAN+rVV10": 0.53, "HSE06-D3(BJ)": 0.42, "rev-vdW-DF2": 0.54, "RPBE": 1.93, "ωB97M-V": 0.36}, "agreement": "The slab's 4 methods with dispersion agree on the sign, and span 0.18 eV, or 34% of r²SCAN+rVV10's value. RPBE, without dispersion, has the same sign as r²SCAN+rVV10."}], "states": {"about": "All of these are r²SCAN+rVV10's, unless a key names another method. An atom's number is its place in the cell, and a bonded neighbour is any atom within about 1.3 times the sum of the covalent radii, which at a saddle can be a mere contact. Energies count from the surface before the step, with any arriving gas far away. Bader's charges are left out where their basins were doubtful, and on a slab with covalent bonds between like atoms, where their signs can mislead. Löwdin's are on another scale, and are too positive by the electrons that their orbitals miss, as their mean shows. A slab's gap and edges are those of the whole thin slab at its k-points, surface states and underside included, so they aren't the material's own. Those points omit Γ, so they can overstate even the slab's gap, and serve only to compare states. Where a molecule has no bound empty level, its LUMO is a state of its box. The dipole is the whole cell's, and is positive where its positive end is on top.", "in_order": [{"state": "the surface before the step", "is": "a minimum", "lengths_Å": {"Si46–Si45": 2.35}, "bonded_neighbours_Å": {"Si45": "Si54 2.35, Si46 2.35, Si48 2.35, Si30 2.36", "Si46": "Cl64 2.06, Si45 2.35, Si37 2.35, Si43 2.35"}, "loewdin_charges_e": {"Si45": -0.03, "Si46": 0.4, "mean of all atoms": 0.05}, "gap_eV": {"r²SCAN+rVV10": 1.32, "HSE06-D3(BJ)": 1.75}, "band_edges_from_the_vacuum_eV": {"r²SCAN+rVV10": {"highest_filled": -6.04, "lowest_empty": -4.72}, "HSE06-D3(BJ)": {"highest_filled": -6.37, "lowest_empty": -4.61}}, "dipole_e_Å": -0.7}, {"state": "the arriving gas", "is": "a molecule of Cl₂", "lengths_Å": {"Cl73–Cl74": 1.99}, "bonded_neighbours_Å": {"Cl73": "Cl74 1.99", "Cl74": "Cl73 1.99"}, "loewdin_charges_e": {"Cl73": 0.05, "Cl74": 0.05, "mean of all atoms": 0.05}, "homo_lumo_gap_eV": {"r²SCAN+rVV10": 3.47, "HSE06-D3(BJ)": 4.75}}, {"state": "the adsorbed complex", "is": "a minimum off the path, the lowest that was found with the gas whole, which may lie at another site", "energy_eV": -0.17, "lengths_Å": {"Cl73–Cl74": 1.99, "Cl73–Cl64": 3.65, "Cl73–Cl68": 3.66}, "bonded_neighbours_Å": {"Cl64": "Si46 2.06", "Cl68": "Si50 2.06", "Cl73": "Cl74 1.99", "Cl74": "Cl73 1.99"}, "loewdin_charges_e": {"Cl64": -0.19, "Cl68": -0.19, "Cl73": 0.05, "Cl74": 0.05, "mean of all atoms": 0.05}, "gap_eV": {"r²SCAN+rVV10": 1.32, "HSE06-D3(BJ)": 1.75}, "dipole_e_Å": -0.7}, {"state": "the surface after the step", "is": "a minimum", "energy_eV": 0.97, "lengths_Å": {"Si46–Cl73": 2.16, "Si45–Cl74": 2.2, "Cl73–Cl74": 3.02, "Si46–Si45": 3.63}, "bonded_neighbours_Å": {"Si45": "Cl74 2.20, Si48 2.32, Si54 2.34, Si30 2.37", "Si46": "Cl64 2.08, Cl74 2.15, Cl73 2.16, Si37 2.36, Si43 2.50", "Cl73": "Si46 2.16", "Cl74": "Si46 2.15, Si45 2.20"}, "loewdin_charges_e": {"Si45": 0.23, "Si46": 0.7, "Cl73": -0.28, "Cl74": 0.03, "mean of all atoms": 0.05}, "gap_eV": {"r²SCAN+rVV10": 1.29, "HSE06-D3(BJ)": 1.71}, "band_edges_from_the_vacuum_eV": {"r²SCAN+rVV10": {"highest_filled": -6.07, "lowest_empty": -4.78}, "HSE06-D3(BJ)": {"highest_filled": -6.39, "lowest_empty": -4.68}}, "dipole_e_Å": -0.76, "other_bonds_since_the_reactants": "Si46–Cl74 formed"}]}, "structures": {"about": "Positions in Å of the reacting groups and the atoms that hold them, with the vacuum along +z. The minima and saddles are r²SCAN+rVV10's. The slab is periodic in its plane, so two bonded atoms may be printed a cell apart.", "the surface before the step": "Si30 3.84 2.22 11.41; Si37 5.77 5.55 13.77; Si43 1.92 5.55 13.77; Si45 3.84 2.22 13.77; Si46 3.84 4.44 14.54; Si48 5.77 1.11 14.54; Si54 1.92 1.11 14.54; Cl64 3.85 4.44 16.60", "the surface after the step": "Si30 3.80 2.27 11.42; Si37 5.81 5.42 13.88; Si43 2.09 5.65 13.91; Si45 3.76 1.80 13.75; Si46 4.03 5.04 15.37; Si48 5.79 1.06 14.57; Si54 1.78 0.75 14.44; Cl64 2.98 5.88 16.95; Cl73 5.53 4.38 16.77; Cl74 3.15 3.07 15.45"}, "notes_on_the_results": {"doubts": ["In the surface after the step Cl74 bridges Si45 and Si46, which the equation doesn't show."]}, "run_times": ["search for the step's paths with the learned potential PET-MAD and D3(BJ), 2 runs (74 atoms): 1,529 to 3,422 s each on 16 vCPUs (AMD EPYC).", "starts for a second search with the learned potential PET-MAD and D3(BJ), 2 runs (74 atoms): 155 to 161 s each on 8 vCPUs (AMD EPYC).", "searches for saddles and their ends with a learned potential, and not DFT, 2 runs (74 atoms): 46 to 176 s each on one shared H100.", "single points on a second search's paths with the learned potential PET-MAD and D3(BJ), 2 runs (74 atoms): 36 to 40 s each on 4 vCPUs (AMD EPYC).", "r²SCAN+rVV10 relaxation, with the learned potential PET-MAD choosing the steps, 9 runs (72 to 74 atoms): 34 to 116 s each on 16 vCPUs (AMD EPYC, Intel Xeon).", "r²SCAN+rVV10 single point, with a search for lower electronic states, 12 runs (72 to 74 atoms): 53 to 182 s each on 16 vCPUs (AMD EPYC, Intel Xeon).", "r²SCAN+rVV10 relaxation of a molecule in the DFT code, with the learned potential PET-MAD choosing the steps (2 atoms): 10 s on 8 vCPUs (AMD EPYC).", "r²SCAN+rVV10 single point of a molecule in the DFT code, with a search for lower electronic states (2 atoms): 13 s on 8 vCPUs (AMD EPYC).", "r²SCAN+rVV10 search for saddles and their ends in the DFT code, with the learned potential PET-MAD choosing the steps, 2 runs (74 atoms): 5,874 to 6,790 s each on 16 vCPUs (AMD EPYC, Intel Xeon).", "search for the lowest product with the learned potential PET-MAD and D3(BJ) (74 atoms): 198 s on 16 vCPUs (AMD EPYC).", "rev-vdW-DF2 single point of a molecule in the DFT code, with a search for lower electronic states (2 atoms): 9 s on 8 vCPUs (AMD EPYC).", "RPBE single point of a molecule in the DFT code, with a search for lower electronic states (2 atoms): 5 s on 8 vCPUs (AMD EPYC).", "HSE06-D3(BJ) single point of a molecule in the DFT code, with a search for lower electronic states (2 atoms): 9 s on 8 vCPUs (AMD EPYC).", "ωB97M-V single point of a molecule in the DFT code, with a search for lower electronic states (2 atoms): 19 s on 8 vCPUs (AMD EPYC).", "rev-vdW-DF2 single point, with a search for lower electronic states, 5 runs (72 to 74 atoms): 40 to 73 s each on 16 vCPUs (AMD EPYC, Intel Xeon).", "RPBE single point, with a search for lower electronic states, 5 runs (72 to 74 atoms): 42 to 51 s each on 16 vCPUs (AMD EPYC, Intel Xeon).", "HSE06-D3(BJ) single point, with a search for lower electronic states, 3 runs (72 to 74 atoms): 13 to 24 s each on one H200.", "ωB97M-V single point, with a search for lower electronic states (72 atoms): 40 s on one H100.", "HSE06-D3(BJ) single point, with a search for lower electronic states (74 atoms): 19 s on one H100.", "ωB97M-V single point, with a search for lower electronic states, 2 runs (74 atoms): 32 to 38 s each on one H200.", "r²SCAN+rVV10 force constants by finite differences in the DFT code, 7 runs (72 to 74 atoms): 357 to 828 s each on 16 vCPUs (AMD EPYC, Intel Xeon).", "r²SCAN+rVV10 force constants by finite differences in the DFT code (2 atoms): 23 s on 8 vCPUs (AMD EPYC).", "rev-vdW-DF2 single points on 3 structures in the DFT code, with a search for lower electronic states (74 atoms): 131 s on 16 vCPUs (AMD EPYC).", "RPBE single points on 3 structures in the DFT code, with a search for lower electronic states (74 atoms): 173 s on 16 vCPUs (AMD EPYC).", "HSE06-D3(BJ) single points on 3 structures in the DFT code, with a search for lower electronic states (74 atoms): 44 s on one H100.", "single points of a molecule or a capped cluster in HSE06-D3(BJ), ωB97M-V, r²SCAN+rVV10, in a triple-zeta basis, in the DFT code, 5 runs (2 to 25 atoms): 3 to 50 s each on 8 vCPUs (AMD EPYC).", "CCSD(T) of a molecule or a capped cluster in a triple-zeta basis, with MP2 in a quadruple-zeta one, in the DFT code (23 atoms): 222 s on 16 vCPUs (AMD EPYC).", "CCSD(T) of a molecule or a capped cluster in a triple-zeta basis, with MP2 in a quadruple-zeta one, in the DFT code (2 atoms): 4 s on 8 vCPUs (AMD EPYC).", "CCSD(T) of a molecule or a capped cluster in a triple-zeta basis, with MP2 in a quadruple-zeta one, in the DFT code, 3 runs (25 atoms): 114 to 233 s each on 32 vCPUs (AMD EPYC).", "search for open lines to the bond with the learned potential PET-MAD and D3(BJ) (74 atoms): 431 s on 16 vCPUs (AMD EPYC).", "r²SCAN+rVV10 search for a direct attack in the DFT code, with the learned potential PET-MAD choosing the steps (74 atoms): 277 s on 16 vCPUs (AMD EPYC).", "search for an intact product with the learned potential PET-MAD and D3(BJ) (74 atoms): 466 s on 16 vCPUs (AMD EPYC).", "HSE06-D3(BJ) single point, with a search for lower electronic states (74 atoms): 299 s on 16 vCPUs (Intel Xeon).", "ωB97M-V single point, with a search for lower electronic states (74 atoms): 1,583 s on 16 vCPUs (Intel Xeon)."]}